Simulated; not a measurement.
{"formula": "Ca3SnO", "space_group": "Pm-3m", "property": "orbital make-up of the electronic states", "method": {"name": "r²SCAN, with Löwdin's projections of the states", "program": "our DFT code", "known_error": "In our tests on 61 crystals, our DFT code and VASP agreed within 0.05 eV on a centre and 1 point on a share nine times in ten, but another choice of orbitals often changes a share by 10 to 60% of itself, and typically moves a centre by 0.1 eV, or by 0.3 for an early metal's d and 0.7 for a metal's p."}, "notes": ["Our DFT code projects the states on free atoms' orbitals, made orthogonal by Löwdin's method, and our own script averages over energy, so counts and shares are approximate.", "A shell's centre is the mean energy of the middle 80% of its filled states, over all its element's atoms, and its marks are the means around their 10% and 90% points. Its count includes its share of the bonds, so a formally empty shell has one too.", "What a shell has below the lowest energy that is counted, as in the 2s bands of N, O and F, is left out, so its count can be short.", "Energies are from the valence-band top, and states are counted down to −12 eV, or −17 for Sn 5s. A shell may have gaps between its marks, so its centre is a mean and needn't be a level. Weight in a distant band can pull a mark far out, and the centre too.", "The shares of the highest filled and the lowest empty state are means over any states that are degenerate with them. Those within 0.3 eV can differ, since a flatter band nearby can outweigh that state.", "The rest of the states lies in shells that aren't named, such as most elements' outer s, or in no orbital, as between the atoms. Most metals' empty p shells aren't projected on, so their neighbours' counts and shares take in part of that weight.", "The empty d shell of Ca is projected on for the shares, and not for the counts.", "The d shell of Ca is wide enough to take in part of the neighbours' states, so its weight in the filled states can be too high.", "These states are calculated without spin–orbit coupling, which would split Sn 5p, and could mix or swap the make-up of the band edges.", "The remaining notes are on the crystal's structure and ground state.", "With spin–orbit coupling a gap in r²SCAN is usually too narrow, so it needn't be nearer the real one than the gap without."], "caution": "The crystal's structure or ground state is in some doubt; see the notes after the results.", "values": {"filled_shells": {"Sn 5s": {"electrons_per_atom": 1.7, "centre_eV": -7.19, "lower_mark_eV": -7.6, "upper_mark_eV": -5.9}, "Sn 5p": {"electrons_per_atom": 4.5, "centre_eV": -1.69, "lower_mark_eV": -2.6, "upper_mark_eV": -0.9}, "O 2p": {"electrons_per_atom": 5.4, "centre_eV": -4.95, "lower_mark_eV": -5.4, "upper_mark_eV": -4.4}}, "shares_within_0.3_eV_of_the_valence_band_top_percent": {"Sn 5p": 79, "Ca 3d": 15, "O 2p": 2, "the rest": 4}, "shares_within_0.3_eV_of_the_conduction_band_bottom_percent": {"Ca 3d": 83, "Sn 5p": 4, "the rest": 13}, "shares_of_the_highest_filled_state_percent": {"Sn 5p": 93, "O 2p": 3, "the rest": 4}, "shares_of_the_lowest_empty_state_percent": {"Ca 3d": 86, "the rest": 14}}, "structure": {"cell": {"a": 4.817}, "sites": [["Ca", "3c", 0, 0.5, 0.5], ["Sn", "1a", 0, 0, 0], ["O", "1b", 0.5, 0.5, 0.5]], "relaxed_in": "r²SCAN", "starting_structure": "a measured one from the Crystallography Open Database"}, "ground_state": {"method": "r²SCAN", "program": "our DFT code", "energy_above_hull_meV_per_atom": 0, "magnetic_order": "none"}, "notes_on_the_results": {"notes": ["The remaining notes are on the crystal's structure and ground state.", "In r²SCAN, a gap as narrow as this crystal's is often half the real one, or less."]}, "run_times": {"this_property": ["Our DFT code, r²SCAN single point with density of states, 2 runs (5 atoms, 6×6×6 k-mesh, 12×12×12 k-mesh for the density of states): 5 to 8 s each on 4 vCPUs (AMD EPYC).", "Of these, the runs added for the analysis of the shells used 32 vCPU-seconds.", "Of these, the runs added for the analysis of the band edges used 20 vCPU-seconds."]}}